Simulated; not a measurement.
{"subject": "A step of wet etching: the Si–O bond of Si(OH)₂F–OSi(OH)₃, attacked in water by H₃PO₄, with 4 further water molecules", "context": "The cluster is a free molecule that stands for one site of SiO₂, with no lattice to hold it. The etchant is met in hot phosphoric acid. Clusters and etchants are crossed systematically, so this needn't be a workable etch, and one step's rate isn't a film's etch rate.", "cluster_smiles": "O[Si](O)(O)[O:2][Si:1](O)(O)F", "etchant_smiles": "[OH:3]P(O)(O)=O", "numbered_atoms": "1 is the centre, 2 leaves it, and 3 or an atom like it attacks. Protons on N, O, S and halogens are free to move, so the names are of the starting forms.", "total_charge": 0, "method": {"search": "A learned potential (OrbMol-v2), with a correction for the solvent that we fitted to DFT, searched at random for the complexes, intermediates and saddles, with protons passing directly or by way of the other molecules. It kept only paths on which the named etchant breaks the named bond, though a water may bind the centre too, and which leave the cluster's other bonds whole. So an attack by another of the molecules, on another bond or on a capping group may be faster. Most of that search ran on a quicker network that we taught to copy the potential, which then refined the lowest. All structures are closed shells, so no path by way of radicals, or of the solid's own electrons and holes, was searched.", "structures_and_vibrations": "B3LYP-D4 in PySCF, in a C-PCM continuum of water with SMD's radii (but at least 2 Å for metals), then converged the lowest candidates, followed each saddle downhill to both its ends by relaxations in short steps, and gave the vibrations, by differences of its forces. Its basis is def2-SVP on H to F, and def2-TZVP on heavier atoms without the main groups' f functions, with diffuse functions on N, chalcogens and halogens. Every structure, vibration and energy here is from DFT or beyond. ", "energies": "Final energies are single points by PySCF, in the def2-TZVPD basis with density fitting, in SMD's continuum of water at 25 °C, with SMD18's radii for Br and I and at least 2 Å for each metal. Elements past Kr have def2's scalar-relativistic core potentials, and there is no other relativity, no spin–orbit coupling and no counterpoise correction. The second continuum is C-PCM, with 1.2 times the van der Waals radii (1.32 Å for H, and at least 2.4 Å for metals) and no surface tensions. The values in a vacuum are on the same structures. There most ions with two or more negative charges don't bind their last electrons, which only the basis holds in. CCSD(T) is a composite estimate of its basis limit in a vacuum, with ωB97M-V's solvation energy added: Hartree–Fock in quadruple zeta, MP2's correlation extrapolated from triple and quadruple zeta (both by PySCF), and Psi4's DLPNO-CCSD(T) less its local MP2 in triple zeta, with its normal cut-offs, but for a tight one on pairs and looser ones on triples. The bases are jun-cc-pV(n+d)Z for H, B to F and Al to Cl, cc-pwCVnZ for the d block, and aug-cc-pwCVnZ less its highest diffuse shell for the heavier p block, with core potentials from Cu on. The d block's outer cores and the heavier p block's d shells are correlated, and other cores are frozen. On 14 small reactions of ours, the local approximation was 0.014 eV (0.6% of their mean size) from canonical CCSD(T) on average, and at most 0.04 eV (3%), and bound every complex a little too weakly.", "charges_and_bond_orders": "Charges, Wiberg's bond orders (both in intrinsic atomic orbitals) and frontier levels are ωB97M-V's in SMD. Atoms are numbered by their lines in that point's own structure, and angles are in degrees.", "free_energies": "A free energy adds to each method's energy the zero-point and thermal terms of a rigid rotor and harmonic oscillator, with Grimme's free-rotor entropy for soft modes, at 1 mol/L. Each state is the lowest arrangement that was found for it, with no symmetry number or entropy of conformers, so values are for one bond. Changes of conformer and of hydrogen bonds, the moves of protons away from an intermediate's centre or within the reactants' and products' complexes, and a metal's uptake of water are all taken to be fast.", "barriers_and_rates": "The barrier is the largest rise in free energy along the path, from the separate reactants, their complex, or any intermediate that is reached before that rise's top. B3LYP-D4, with estimated thermal terms, judges which minima off the path are so reached. But where such a minimum seemed deep enough to raise the barrier, and its way in lay within about 30 kJ/mol of that top, ωB97M-V at 25 °C settles it for all methods. Every method's barrier is along the path that is lowest by ωB97M-V, which needn't be its own lowest. Rates are Eyring's, with no tunnelling or recrossing. The continuum is that of pure water at 25 °C at every temperature, which is a rough stand-in for a hot or concentrated bath, and its own entropy is counted in the energy. Bringing molecules together costs a gas's entropy here, so a barrier from the separate reactants probably grows too fast with temperature, by roughly 15 kJ/mol in 100 K, and these rates give no reliable activation energy."}, "known_errors": "These calculations missed their check against measurements, in every method. On 31 measured rates of molecules in water, ωB97M-V's barriers are 13 kJ/mol (17%) off on average, which is over a hundredfold in rate. It orders 49 of 53 clearly different pairs of molecules' rates rightly, but its differences are about as far off as the measured ones are large. Against 19 etch rates of Si, Ge and their compounds, each taken as one site's barrier, it's 27 kJ/mol (30%) off, and orders only 16 of 21 clear pairs rightly, so it doesn't predict selectivities. Its 22 activation energies are 30 kJ/mol (51%) too low on average. No molecule tested an oxidation, fluoride's attack on Si, or any bond of Si or Ge but Si–O, and nothing tested HfO₂, ZrO₂, a low-k film or any III–V compound but AlN. For Si–O bonds, ωB97M-V's barriers are 13 kJ/mol (19%) too high on average for four methylsiloxanes with H₃O⁺ and OH⁻, but 30 (30%) too low against six etch rates of silica. In our own tests, three new searches in place of the one, with an earlier and less thorough way of following them up, moved 102 barriers by 4 kJ/mol (6%) on average, 13 of them by over 10, and by at most 26. Converging and vibrating the structures again in a triple-zeta basis on every atom moved 21 smaller cases' barriers by 1.2 kJ/mol (1.4%) on average, and by at most 4. The forces leave out the grid's response. Adding it, on a finer grid, moved 34 structures' free energies by 0.3 kJ/mol on average (0.4% of a typical barrier), and by at most 3.", "separate_reactants": {"about": "The zero of every level is the cluster alone at 1 mol/L, and the etchant together with its waters at 1 mol/L, each in the continuum.", "cluster": {"centre": "Si6", "centre's_charge": 2.04, "centre's_neighbours": [{"atoms": "Si6–O5", "group": "O(Si), which leaves", "length_ang": 1.609, "bond_order": 0.73, "charge": -1.03, "hydrogen_bonds_accepted": 0}, {"atoms": "Si6–O7", "group": "OH", "length_ang": 1.621, "bond_order": 0.78, "charge": -0.91, "hydrogen_bonds_accepted": 0, "angle_from_the_leaving_atom": 114}, {"atoms": "Si6–O8", "group": "OH", "length_ang": 1.618, "bond_order": 0.78, "charge": -0.91, "hydrogen_bonds_accepted": 0, "angle_from_the_leaving_atom": 109}, {"atoms": "Si6–F9", "group": "F", "length_ang": 1.608, "bond_order": 0.63, "charge": -0.58, "hydrogen_bonds_accepted": 0, "angle_from_the_leaving_atom": 106}], "highest_filled_eV": -11.588, "lowest_empty_eV": 0.46, "imaginary_modes_counted_as_real_per_cm": ["20i"]}, "etchant_with_its_waters": {"molecules": "H₃PO₄ + 4 H₂O", "highest_filled_eV": -11.133}}, "mechanism": "associative: the centre takes a new group, and the bond breaks afterwards", "lowest_path_found": [{"point": "the reactants' complex", "molecules": "Si₂H₅O₆F + H₂PO₄⁻ + H₃O⁺ + 3 H₂O", "free_energy_at_25_C_kJ_per_mol": {"ωB97M-V": 14.3, "PBE0-D3(BJ)": -0.8, "r²SCAN-D4": -3.3, "LC-ωPBE-D3(BJ)": 13.1}, "energy_without_thermal_terms_by_ωB97M-V_kJ_per_mol": -71.2, "centre": "Si6", "centre's_charge": 2.01, "centre's_neighbours": [{"atoms": "Si6–O5", "group": "O(Si), which leaves", "length_ang": 1.616, "bond_order": 0.73, "charge": -1.02, "hydrogen_bonds_accepted": 0}, {"atoms": "Si6–O7", "group": "OH", "length_ang": 1.622, "bond_order": 0.77, "charge": -0.91, "hydrogen_bonds_accepted": 1, "angle_from_the_leaving_atom": 110}, {"atoms": "Si6–O8", "group": "OH", "length_ang": 1.621, "bond_order": 0.78, "charge": -0.92, "hydrogen_bonds_accepted": 1, "angle_from_the_leaving_atom": 113}, {"atoms": "Si6–F9", "group": "F", "length_ang": 1.604, "bond_order": 0.63, "charge": -0.58, "hydrogen_bonds_accepted": 0, "angle_from_the_leaving_atom": 105}]}, {"point": "saddle 1", "what": "Between the two ends of its descents, Si6–O10 forms and H32 moves from O14 to O17.", "unstable_mode_per_cm": "136i", "that_mode_mostly_changes": ["Si6–O10"], "free_energy_at_25_C_kJ_per_mol": {"ωB97M-V": 30.9, "PBE0-D3(BJ)": 28.8, "r²SCAN-D4": 24.9, "LC-ωPBE-D3(BJ)": 31.9}, "energy_without_thermal_terms_by_ωB97M-V_kJ_per_mol": -48.4, "centre": "Si6", "centre's_charge": 1.97, "centre's_neighbours": [{"atoms": "Si6–O5", "group": "O(Si), which leaves", "length_ang": 1.625, "bond_order": 0.71, "charge": -1.02, "hydrogen_bonds_accepted": 0}, {"atoms": "Si6–O7", "group": "OH", "length_ang": 1.634, "bond_order": 0.77, "charge": -0.9, "hydrogen_bonds_accepted": 0, "angle_from_the_leaving_atom": 120}, {"atoms": "Si6–O8", "group": "OH", "length_ang": 1.666, "bond_order": 0.68, "charge": -0.85, "hydrogen_bonds_accepted": 2, "angle_from_the_leaving_atom": 115}, {"atoms": "Si6–F9", "group": "F", "length_ang": 1.642, "bond_order": 0.57, "charge": -0.62, "hydrogen_bonds_accepted": 0, "angle_from_the_leaving_atom": 99}, {"atoms": "Si6–O10", "group": "O(P)", "length_ang": 2.244, "bond_order": 0.22, "charge": -1.0, "hydrogen_bonds_accepted": 0, "angle_from_the_leaving_atom": 83}], "other_changing_bonds": [{"atoms": "O14–H32", "length_ang": 1.05, "bond_order": 0.61}, {"atoms": "O17–H32", "length_ang": 1.468, "bond_order": 0.22}]}, {"point": "intermediate 1", "what": "an adduct", "molecules": "Si₂H₈PO₁₀F + 4 H₂O", "free_energy_at_25_C_kJ_per_mol": {"ωB97M-V": 22.9, "PBE0-D3(BJ)": 19.1, "r²SCAN-D4": 14.8, "LC-ωPBE-D3(BJ)": 21.1}, "energy_without_thermal_terms_by_ωB97M-V_kJ_per_mol": -62.7, "centre": "Si6", "centre's_charge": 1.93, "centre's_neighbours": [{"atoms": "Si6–O5", "group": "O(Si), which leaves", "length_ang": 1.652, "bond_order": 0.68, "charge": -1.03, "hydrogen_bonds_accepted": 0}, {"atoms": "Si6–O7", "group": "OH", "length_ang": 1.678, "bond_order": 0.68, "charge": -0.88, "hydrogen_bonds_accepted": 1, "angle_from_the_leaving_atom": 118}, {"atoms": "Si6–O8", "group": "OH", "length_ang": 1.676, "bond_order": 0.69, "charge": -0.87, "hydrogen_bonds_accepted": 1, "angle_from_the_leaving_atom": 120}, {"atoms": "Si6–F9", "group": "F", "length_ang": 1.703, "bond_order": 0.51, "charge": -0.65, "hydrogen_bonds_accepted": 0, "angle_from_the_leaving_atom": 92}, {"atoms": "Si6–O14", "group": "O(P)", "length_ang": 1.844, "bond_order": 0.43, "charge": -0.97, "hydrogen_bonds_accepted": 0, "angle_from_the_leaving_atom": 89}]}, {"point": "saddle 2", "what": "Between the two ends of its descents, H34 moves from O18 to O5.", "unstable_mode_per_cm": "464i", "that_mode_mostly_changes": ["O18–H34", "O5–H34"], "free_energy_at_25_C_kJ_per_mol": {"ωB97M-V": 61.6, "PBE0-D3(BJ)": 51.2, "r²SCAN-D4": 44.8, "LC-ωPBE-D3(BJ)": 55.4}, "energy_without_thermal_terms_by_ωB97M-V_kJ_per_mol": -16.7, "centre": "Si6", "centre's_charge": 1.93, "centre's_neighbours": [{"atoms": "Si6–O5", "group": "OH(Si), which leaves", "length_ang": 1.87, "bond_order": 0.41, "charge": -0.92, "hydrogen_bonds_accepted": 0}, {"atoms": "Si6–O7", "group": "OH", "length_ang": 1.667, "bond_order": 0.71, "charge": -0.89, "hydrogen_bonds_accepted": 1, "angle_from_the_leaving_atom": 87}, {"atoms": "Si6–O8", "group": "OH", "length_ang": 1.659, "bond_order": 0.73, "charge": -0.91, "hydrogen_bonds_accepted": 0, "angle_from_the_leaving_atom": 86}, {"atoms": "Si6–F9", "group": "F", "length_ang": 1.701, "bond_order": 0.52, "charge": -0.64, "hydrogen_bonds_accepted": 0, "angle_from_the_leaving_atom": 178}, {"atoms": "Si6–O13", "group": "O(P)", "length_ang": 1.678, "bond_order": 0.62, "charge": -0.98, "hydrogen_bonds_accepted": 0, "angle_from_the_leaving_atom": 91}], "other_changing_bonds": [{"atoms": "O5–H34", "length_ang": 1.178, "bond_order": 0.44}, {"atoms": "O18–H34", "length_ang": 1.24, "bond_order": 0.39}]}, {"point": "intermediate 2", "what": "an adduct", "molecules": "Si₂H₇PO₁₀F⁻ + H₃O⁺ + 3 H₂O", "free_energy_at_25_C_kJ_per_mol": {"ωB97M-V": 59.0, "PBE0-D3(BJ)": 54.0, "r²SCAN-D4": 48.5, "LC-ωPBE-D3(BJ)": 57.3}, "energy_without_thermal_terms_by_ωB97M-V_kJ_per_mol": -28.3, "centre": "Si6", "centre's_charge": 1.95, "centre's_neighbours": [{"atoms": "Si6–O5", "group": "OH(Si), which leaves", "length_ang": 2.055, "bond_order": 0.29, "charge": -0.87, "hydrogen_bonds_accepted": 0}, {"atoms": "Si6–O7", "group": "OH", "length_ang": 1.643, "bond_order": 0.76, "charge": -0.9, "hydrogen_bonds_accepted": 0, "angle_from_the_leaving_atom": 86}, {"atoms": "Si6–O8", "group": "OH", "length_ang": 1.65, "bond_order": 0.72, "charge": -0.89, "hydrogen_bonds_accepted": 0, "angle_from_the_leaving_atom": 82}, {"atoms": "Si6–F9", "group": "F", "length_ang": 1.659, "bond_order": 0.55, "charge": -0.63, "hydrogen_bonds_accepted": 0, "angle_from_the_leaving_atom": 178}, {"atoms": "Si6–O13", "group": "O(P)", "length_ang": 1.659, "bond_order": 0.65, "charge": -0.98, "hydrogen_bonds_accepted": 0, "angle_from_the_leaving_atom": 87}]}, {"point": "saddle 3", "what": "Between the two ends of its descents, Si6–O5 breaks.", "unstable_mode_per_cm": "59i", "that_mode_mostly_changes": ["O5–Si6"], "free_energy_at_25_C_kJ_per_mol": {"ωB97M-V": 59.4, "PBE0-D3(BJ)": 55.3, "r²SCAN-D4": 49.8, "LC-ωPBE-D3(BJ)": 58.9}, "energy_without_thermal_terms_by_ωB97M-V_kJ_per_mol": -28.4, "centre": "Si6", "centre's_charge": 1.96, "centre's_neighbours": [{"atoms": "Si6–O5", "group": "OH(Si), which leaves", "length_ang": 2.161, "bond_order": 0.24, "charge": -0.88, "hydrogen_bonds_accepted": 0}, {"atoms": "Si6–O7", "group": "OH", "length_ang": 1.637, "bond_order": 0.77, "charge": -0.9, "hydrogen_bonds_accepted": 0, "angle_from_the_leaving_atom": 84}, {"atoms": "Si6–O8", "group": "OH", "length_ang": 1.645, "bond_order": 0.73, "charge": -0.89, "hydrogen_bonds_accepted": 0, "angle_from_the_leaving_atom": 80}, {"atoms": "Si6–F9", "group": "F", "length_ang": 1.648, "bond_order": 0.56, "charge": -0.62, "hydrogen_bonds_accepted": 0, "angle_from_the_leaving_atom": 178}, {"atoms": "Si6–O13", "group": "O(P)", "length_ang": 1.651, "bond_order": 0.66, "charge": -0.98, "hydrogen_bonds_accepted": 0, "angle_from_the_leaving_atom": 85}]}, {"point": "the products' complex", "molecules": "SiH₃PO₆F⁻ + SiH₄O₄ + H₃O⁺ + 3 H₂O", "free_energy_at_25_C_kJ_per_mol": {"ωB97M-V": 36.1, "PBE0-D3(BJ)": 21.9, "r²SCAN-D4": 20.5, "LC-ωPBE-D3(BJ)": 35.0}, "energy_without_thermal_terms_by_ωB97M-V_kJ_per_mol": -48.9, "centre": "Si6", "centre's_charge": 2.01, "centre's_neighbours": [{"atoms": "Si6–O5", "group": "OH(Si), which leaves", "length_ang": 3.411, "bond_order": 0, "charge": -0.91, "hydrogen_bonds_accepted": 1}, {"atoms": "Si6–O7", "group": "OH", "length_ang": 1.614, "bond_order": 0.8, "charge": -0.93, "hydrogen_bonds_accepted": 0}, {"atoms": "Si6–O8", "group": "OH", "length_ang": 1.618, "bond_order": 0.79, "charge": -0.93, "hydrogen_bonds_accepted": 0}, {"atoms": "Si6–F9", "group": "F", "length_ang": 1.6, "bond_order": 0.64, "charge": -0.58, "hydrogen_bonds_accepted": 0}, {"atoms": "Si6–O13", "group": "O(P)", "length_ang": 1.636, "bond_order": 0.68, "charge": -0.99, "hydrogen_bonds_accepted": 0}]}], "barrier": {"at_25_C_kJ_per_mol": {"ωB97M-V": 61.6, "PBE0-D3(BJ)": 56.1, "r²SCAN-D4": 53.1, "LC-ωPBE-D3(BJ)": 58.9, "ωB97M-V in C-PCM": 67.4}, "range_over_the_methods_kJ_per_mol": 14.3, "that_range_as_percent_of_ωB97M-V's_barrier": 23, "by_ωB97M-V_it_runs": "from the separate reactants to saddle 2", "its_parts_by_ωB97M-V_kJ_per_mol": {"energy_in_a_vacuum": -59.4, "the_continuum": 42.6, "zero_point_energy": 9.8, "thermal_enthalpy": -8.9, "minus_T_times_entropy": 77.5}, "the_same_rise_by_the_structures'_B3LYP-D4_kJ_per_mol": 41.6}, "rates": [{"celsius": 25, "barrier_by_ωB97M-V_kJ_per_mol": 61.6, "log10_of_the_rate_per_second_with_1_mol_per_L_of_etchant": {"ωB97M-V": 2.0, "PBE0-D3(BJ)": 3.0, "r²SCAN-D4": 3.5, "LC-ωPBE-D3(BJ)": 2.5, "ωB97M-V in C-PCM": 1.0}, "log10_of_the_dilute_rate_constant_from_the_separate_reactants_by_ωB97M-V_L_per_mol_s": 2.0}, {"celsius": 80, "barrier_by_ωB97M-V_kJ_per_mol": 75.8, "log10_of_the_rate_per_second_with_1_mol_per_L_of_etchant": {"ωB97M-V": 1.7, "PBE0-D3(BJ)": 2.6, "r²SCAN-D4": 3.5, "LC-ωPBE-D3(BJ)": 2.1, "ωB97M-V in C-PCM": 0.9}}, {"celsius": 160, "barrier_by_ωB97M-V_kJ_per_mol": 96.5, "log10_of_the_rate_per_second_with_1_mol_per_L_of_etchant": {"ωB97M-V": 1.3, "PBE0-D3(BJ)": 2.2, "r²SCAN-D4": 2.8, "LC-ωPBE-D3(BJ)": 1.7, "ωB97M-V in C-PCM": 0.7}}], "another_path": {"mechanism": "associative: the centre takes a new group, and the bond breaks afterwards", "points": ["the reactants' complex", "saddle 1", "intermediate 1", {"point": "saddle 4", "what": "Between the two ends of its descents, Si6–O5 breaks and H34 moves from O18 to O5.", "unstable_mode_per_cm": "480i", "that_mode_mostly_changes": ["O5–H34", "O18–H34"], "free_energy_at_25_C_kJ_per_mol": {"ωB97M-V": 69.5, "PBE0-D3(BJ)": 57.3, "r²SCAN-D4": 51.5, "LC-ωPBE-D3(BJ)": 61.8}, "energy_without_thermal_terms_by_ωB97M-V_kJ_per_mol": -8.7, "centre": "Si6", "centre's_charge": 1.93, "centre's_neighbours": [{"atoms": "Si6–O5", "group": "O(Si), which leaves", "length_ang": 1.88, "bond_order": 0.42, "charge": -0.95, "hydrogen_bonds_accepted": 1}, {"atoms": "Si6–O7", "group": "OH", "length_ang": 1.656, "bond_order": 0.74, "charge": -0.91, "hydrogen_bonds_accepted": 0, "angle_from_the_leaving_atom": 90}, {"atoms": "Si6–O8", "group": "OH", "length_ang": 1.671, "bond_order": 0.7, "charge": -0.89, "hydrogen_bonds_accepted": 1, "angle_from_the_leaving_atom": 87}, {"atoms": "Si6–F9", "group": "F", "length_ang": 1.694, "bond_order": 0.51, "charge": -0.65, "hydrogen_bonds_accepted": 0, "angle_from_the_leaving_atom": 178}, {"atoms": "Si6–O13", "group": "O(P)", "length_ang": 1.681, "bond_order": 0.61, "charge": -0.98, "hydrogen_bonds_accepted": 0, "angle_from_the_leaving_atom": 90}], "other_changing_bonds": [{"atoms": "O5–H34", "length_ang": 1.256, "bond_order": 0.36}, {"atoms": "O18–H34", "length_ang": 1.163, "bond_order": 0.46}]}, "the products' complex"], "barrier_at_25_C_kJ_per_mol": {"ωB97M-V": 69.5, "PBE0-D3(BJ)": 58.2, "r²SCAN-D4": 54.9, "LC-ωPBE-D3(BJ)": 61.8, "ωB97M-V in C-PCM": 81.3}}, "net_reaction": {"about": "That bond's reaction with the neutral reagent, between separate molecules in the continuum with no explicit water, each at 1 mol/L but for water, which is pure. Against eight measured equilibria, ωB97M-V's net reactions are 28 kJ/mol (109%) too favourable for the four in which HF replaces a borate's OH, and 6 (47%) off on average for the rest.", "smiles": "O=P(O)(O)O + O[Si](O)(O)O[Si](O)(O)F >> O=P(O)(O)O[Si](O)(O)F + O[Si](O)(O)O", "free_energy_at_25_C_kJ_per_mol": {"ωB97M-V": 15.3, "PBE0-D3(BJ)": 15.3, "r²SCAN-D4": 15.9, "LC-ωPBE-D3(BJ)": 15.0, "CCSD(T)": 15.6}, "energy_without_thermal_terms_by_ωB97M-V_kJ_per_mol": 14.6}, "starts_in_the_search": 10204, "series": ["Si–OSi(OH)₃, with OH or F on the centre, in which what changes is the number of F groups on the centre", "M(OH)₂F–OM(OH)₃, in which what changes is the element M", "Si(OH)₂F–OSi(OH)₃ with each etchant"], "structures_ang": {"the separate cluster": ["O -1.373 -2.008 1.056", "Si -1.193 -0.834 -0.059", "O -0.459 -1.336 -1.431", "O -2.723 -0.322 -0.278", "O -0.245 0.373 0.488", "Si 1.176 1.127 0.499", "O 1.483 1.993 -0.837", "O 2.341 0.025 0.709", "F 1.125 2.130 1.755", "H -0.593 -2.498 1.358", "H -0.848 -2.066 -1.935", "H -2.898 0.391 -0.910", "H 0.929 2.752 -1.075", "H 3.277 0.275 0.660"], "the reactants' complex": ["O -0.241 -3.972 1.199", "Si 0.141 -2.629 0.358", "O 1.111 -2.993 -0.894", "O -1.253 -1.915 -0.114", "O 0.930 -1.665 1.415", "Si 1.380 -0.180 1.866", "O 0.116 0.633 2.478", "O 2.159 0.618 0.690", "F 2.451 -0.410 3.038", "O -1.270 0.367 -1.528", "P -0.096 1.168 -2.059", "O 0.841 0.234 -2.926", "O -0.629 2.241 -3.116", "O 0.701 1.941 -1.039", "O -2.472 -0.492 1.986", "O 2.768 -0.941 -1.553", "O -2.682 1.423 0.313", "O -0.641 2.829 1.114", "H -0.778 -4.662 0.781", "H 1.773 -2.320 -1.188", "H -1.214 -1.110 -0.700", "H -0.127 1.517 2.094", "H 1.623 1.161 0.033", "H -0.107 2.692 0.288", "H 1.597 -0.210 -2.433", "H -1.305 1.905 -3.730", "H -1.631 -0.190 2.391", "H -2.179 -1.155 1.321", "H 3.659 -1.025 -1.925", "H 2.847 -0.404 -0.734", "H -2.175 1.007 -0.486", "H -2.698 0.670 1.025", "H -2.026 2.102 0.675", "H -0.572 3.765 1.359"], "saddle 1": ["O 3.518 1.170 -1.635", "Si 2.086 0.903 -0.888", "O 2.243 -0.134 0.357", "O 1.670 2.359 -0.258", "O 1.035 0.342 -1.992", "Si -0.466 -0.166 -2.351", "O -1.657 0.919 -2.619", "O -0.855 -1.685 -1.789", "F -0.222 -0.564 -3.925", "O -0.863 0.407 -0.218", "P -1.596 0.266 1.076", "O -3.115 -0.080 0.912", "O -0.933 -0.844 1.979", "O -1.648 1.558 1.934", "O -3.413 -2.064 -0.714", "O 2.202 0.570 3.060", "O 0.598 2.642 2.278", "O 0.626 -2.288 0.454", "H 3.894 0.473 -2.194", "H 1.703 -0.966 0.374", "H 1.856 3.162 -0.768", "H -1.999 1.340 -1.816", "H -0.779 -2.379 -2.467", "H -0.331 -1.475 1.477", "H -3.300 -0.859 0.278", "H 1.688 -0.127 3.496", "H -4.075 -1.907 -1.405", "H -2.542 -2.006 -1.168", "H 2.272 0.279 2.122", "H 1.155 1.946 2.710", "H 0.961 2.673 1.363", "H -0.721 2.021 2.100", "H 0.903 -3.203 0.618", "H 0.104 -2.281 -0.382"], "intermediate 1": ["O -0.245 2.533 1.255", "Si -1.554 1.594 1.038", "O -2.783 2.561 1.535", "O -1.461 0.250 1.980", "O -1.832 1.180 -0.509", "Si -1.200 0.305 -1.759", "O -1.490 -1.347 -1.777", "O -0.170 1.041 -2.858", "F -2.551 0.613 -2.750", "O 2.667 -0.190 0.092", "P 1.442 -0.977 -0.445", "O 1.056 -2.032 0.631", "O 1.926 -1.754 -1.694", "O 0.292 -0.036 -0.730", "O 0.657 -0.171 3.700", "O 2.088 1.334 2.051", "O -1.514 -2.206 0.783", "O 2.027 -0.286 -3.748", "H 0.625 2.129 1.485", "H -3.690 2.254 1.392", "H -1.575 -0.643 1.574", "H -2.249 -1.598 -2.326", "H -0.639 1.418 -3.618", "H 2.487 0.437 0.890", "H 0.058 -2.200 0.750", "H 2.038 -1.181 -2.558", "H -0.151 -0.063 3.144", "H 0.890 -1.109 3.627", "H 2.793 1.853 2.468", "H 1.675 0.763 2.763", "H -1.996 -3.000 1.060", "H -1.695 -2.062 -0.180", "H 2.808 0.289 -3.762", "H 1.265 0.300 -3.504"], "saddle 2": ["O 0.002 -2.321 1.555", "Si 1.258 -1.389 1.060", "O 1.644 -1.834 -0.447", "O 2.499 -1.618 2.093", "O 0.774 0.197 1.078", "Si 1.756 1.731 0.656", "O 3.074 0.961 1.325", "O 0.602 2.562 1.510", "F 2.655 3.139 0.335", "O 1.025 1.623 -3.411", "P 0.399 1.126 -2.022", "O -0.855 1.881 -1.697", "O 1.536 1.455 -0.985", "O 0.274 -0.377 -2.181", "O -1.977 -1.480 -1.803", "O -1.617 -3.509 -0.300", "O -2.783 0.602 -0.469", "O -1.489 0.596 1.832", "H -0.289 -2.300 2.480", "H 1.174 -1.342 -1.177", "H 3.092 -0.839 2.102", "H 3.904 1.455 1.257", "H 0.739 3.520 1.518", "H 1.131 2.587 -3.477", "H -2.125 1.183 -0.959", "H -2.077 0.604 1.017", "H -2.443 -0.761 -1.264", "H -1.854 -2.307 -1.197", "H -2.443 -3.824 0.099", "H -1.073 -3.161 0.446", "H -3.659 1.004 -0.574", "H -1.045 -1.072 -1.997", "H -1.476 1.512 2.159", "H -0.330 0.396 1.439"], "intermediate 2": ["O -0.375 -2.258 1.832", "Si 0.925 -1.326 1.457", "O 1.368 -1.730 -0.044", "O 2.050 -1.620 2.598", "O 0.464 0.273 1.495", "Si 1.671 1.916 1.233", "O 0.966 2.514 2.591", "O 2.848 0.760 1.254", "F 2.684 3.217 1.056", "O 0.797 2.540 -2.662", "P 0.367 1.502 -1.525", "O -1.142 1.404 -1.470", "O 0.858 2.181 -0.189", "O 1.134 0.242 -1.806", "O -0.130 -1.785 -3.124", "O -2.675 -1.783 0.379", "O -2.219 -0.840 -1.991", "O -1.976 0.863 1.099", "H -0.638 -2.342 2.763", "H 1.319 -1.008 -0.729", "H 2.806 -1.008 2.573", "H 0.330 1.940 3.041", "H 3.754 1.079 1.128", "H 0.297 3.374 -2.660", "H -2.388 -1.285 -1.092", "H -2.447 0.013 0.971", "H -1.453 -1.330 -2.473", "H 0.433 -1.045 -2.783", "H -3.389 -2.427 0.504", "H -1.895 -2.119 0.877", "H -1.826 0.094 -1.790", "H -0.143 -1.685 -4.089", "H -1.826 1.191 0.180", "H -0.548 0.485 1.397"], "saddle 3": ["O -0.387 -2.293 1.851", "Si 0.893 -1.336 1.466", "O 1.320 -1.737 -0.042", "O 2.044 -1.624 2.586", "O 0.430 0.253 1.524", "Si 1.710 1.967 1.215", "O 1.014 2.527 2.586", "O 2.843 0.774 1.225", "F 2.720 3.254 1.021", "O 0.799 2.554 -2.649", "P 0.368 1.513 -1.517", "O -1.139 1.408 -1.466", "O 0.848 2.195 -0.175", "O 1.144 0.258 -1.792", "O -0.106 -1.775 -3.120", "O -2.677 -1.803 0.378", "O -2.200 -0.849 -1.984", "O -2.025 0.868 1.092", "H -0.646 -2.372 2.783", "H 1.292 -1.006 -0.718", "H 2.792 -1.003 2.549", "H 0.386 1.938 3.027", "H 3.759 1.059 1.087", "H 0.295 3.386 -2.649", "H -2.370 -1.297 -1.087", "H -2.485 0.014 0.955", "H -1.430 -1.332 -2.466", "H 0.453 -1.034 -2.777", "H -3.387 -2.454 0.484", "H -1.904 -2.137 0.889", "H -1.816 0.087 -1.782", "H -0.122 -1.671 -4.084", "H -1.849 1.192 0.178", "H -0.566 0.473 1.411"], "the products' complex": ["O -1.222 -1.698 2.268", "Si -0.105 -0.526 2.418", "O 0.372 -0.359 3.971", "O -0.720 0.922 1.939", "O 1.280 -0.880 1.619", "Si 2.166 2.111 0.240", "O 0.989 2.815 1.091", "O 3.087 1.062 1.058", "F 3.143 3.291 -0.223", "O 1.056 1.970 -3.483", "P 0.409 1.339 -2.166", "O -0.706 2.239 -1.753", "O 1.605 1.376 -1.109", "O 0.093 -0.123 -2.395", "O -2.144 -1.004 -1.559", "O -1.264 -2.969 -0.131", "O -2.446 1.101 -0.096", "O 1.163 -2.025 -0.783", "H -1.288 -2.221 1.431", "H -0.201 0.118 4.588", "H -1.432 0.951 1.244", "H 0.301 2.209 1.473", "H 2.592 0.264 1.373", "H 1.752 1.428 -3.894", "H -1.872 1.648 -0.705", "H 0.887 -1.331 -1.435", "H -1.904 -1.819 -0.998", "H -1.255 -0.669 -1.965", "H -0.316 -2.889 -0.408", "H -1.537 -3.888 -0.281", "H -3.291 1.566 0.001", "H -2.413 -0.253 -0.927", "H 1.974 -2.428 -1.129", "H 1.247 -1.327 0.727"], "saddle 4": ["O 0.055 -2.409 1.304", "Si 1.289 -1.458 0.778", "O 1.476 -1.736 -0.807", "O 2.625 -1.867 1.623", "O 0.885 0.123 1.043", "Si 1.916 1.659 0.710", "O 0.962 2.536 1.740", "O 3.240 0.750 1.172", "F 2.883 3.025 0.442", "O 0.772 2.202 -3.216", "P 0.278 1.472 -1.877", "O -0.886 2.266 -1.374", "O 1.521 1.587 -0.922", "O 0.030 0.003 -2.181", "O -2.244 -1.004 -1.707", "O -1.980 -3.142 -0.351", "O -2.787 1.000 -0.122", "O -1.318 0.538 1.947", "H -0.089 -2.533 2.255", "H 0.970 -1.123 -1.411", "H 3.240 -1.105 1.672", "H 0.232 2.094 2.194", "H 4.085 1.215 1.086", "H 1.487 1.741 -3.687", "H -3.624 1.485 -0.052", "H -1.979 0.700 1.190", "H -2.127 -1.885 -1.177", "H -1.305 -0.627 -1.939", "H -1.237 -2.964 0.275", "H -1.695 -3.896 -0.890", "H -2.131 1.587 -0.613", "H -2.630 -0.316 -1.081", "H -1.640 -0.212 2.477", "H -0.273 0.294 1.498"]}, "run_times": ["search by a learned potential (OrbMol-v2) plus a model of solvation (34 atoms): 851 s on 32 vCPUs (Intel Xeon).", "convergence of saddles, with the descents to their ends, by B3LYP-D4 in C-PCM water, in PySCF, 4 runs (34 atoms): 897 to 1,456 s each on 16 vCPUs (AMD EPYC).", "relaxation of the lowest candidates by B3LYP-D4 in C-PCM water, in PySCF, 5 runs (34 atoms): 140 to 1,430 s each on 16 vCPUs (AMD EPYC, Intel Xeon).", "vibrations by B3LYP-D4 in C-PCM water, in PySCF, 16 runs (34 atoms): 591 to 1,203 s each on 32 vCPUs (AMD EPYC, Intel Xeon).", "def2-TZVPD single points in PySCF, in four functionals in SMD water, and in ωB97M-V also in C-PCM and a vacuum, 9 runs (34 atoms): 584 to 1,032 s each on 16 vCPUs (AMD EPYC, Intel Xeon).", "search by a learned potential (OrbMol-v2) plus a model of solvation, 3 runs (13 to 20 atoms): 104 to 636 s each on 16 vCPUs (Intel Xeon).", "relaxation of the lowest candidates by B3LYP-D4 in C-PCM water, in PySCF, 2 runs (14 to 20 atoms): 182 to 283 s each on 8 vCPUs (AMD EPYC).", "vibrations by B3LYP-D4 in C-PCM water, in PySCF, 3 runs (13 to 20 atoms): 157 to 343 s each on 16 vCPUs (AMD EPYC, Intel Xeon).", "search by a learned potential (OrbMol-v2) plus a model of solvation, 2 runs (8 to 9 atoms): 161 to 208 s each on 4 vCPUs (AMD EPYC).", "relaxation of the lowest candidates by B3LYP-D4 in C-PCM water, in PySCF, 3 runs (8 to 13 atoms): 57 to 359 s each on 4 vCPUs (AMD EPYC).", "vibrations by B3LYP-D4 in C-PCM water, in PySCF, 2 runs (8 to 9 atoms): 62 to 79 s each on 4 vCPUs (AMD EPYC).", "def2-TZVPD single points in PySCF, in four functionals in SMD water, and in ωB97M-V also in C-PCM and a vacuum, 5 runs (8 to 20 atoms): 118 to 464 s each on 4 vCPUs (AMD EPYC, Intel Xeon)."]}